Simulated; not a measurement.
{"formula": "SmMoO4", "space_group": "C2/c", "property": "magnetic ground state among collinear orders", "method": {"name": "r²SCAN+U (U = 2.7 eV on Mo)", "program": "our DFT code", "known_error": "On oxides and halides with a U in our tests, it told rightly whether a magnet has a net moment or is an antiferromagnet in 158 of 184, missed measured ordered moments by 0.3 μB on average, and gave an order to 10 of 11 that really have none. Its competing phases and elements may have used any of our builds. Put on one zero, their energies agreed within 0.13 meV per atom in nine of ten, but about one magnetic run in fifty ended in another state."}, "notes": ["The moments are spins alone, and a site's is that within a sphere whose radius is about 0.4 of its atom's shortest bond. That holds only a third to three quarters of a 4d or 5d ion's spin.", "A label such as O1 counts that element's sites, in the structure's order.", "Sm is calculated as trivalent, with its 4f electrons held in the core, so their moment and levels are left out. Its PAW file is pslibrary's, regenerated with an added f projector that was set by agreement with VASP.", "Sm's empty 4f level may really lie below the conduction band, and narrow the gap.", "The gap in r²SCAN+U may be too narrow, but a U on Mo or W can also open a gap in a crystal that is really a metal.", "A U can give moments to a compound with one d electron that really has none, as it does the metal SrVO₃, and VO₂, whose ions really pair."], "caution": "Some of these results are doubtful; see the notes after them.", "values": {"magnetic_order_without_4f_moments": "antiferromagnetic", "kind_of_order_is_decided_in_this_method": true, "net_moment_without_4f_moments_μB_per_formula_unit": 0.0, "site_moments_without_4f_moments_μB": {"Mo": [0.48, -0.48], "O1": [0.03, -0.03]}, "list_of_orders": [{"order": "the ground state's order (spins opposed in half of the Mo–Mo pairs at 3.38 Å, none at 4.32 Å and half at 6.62 Å)", "energy_meV_per_magnetic_atom": -2.5}, {"order": "spins opposed in half of the Mo–Mo pairs at 3.38 Å, half at 4.32 Å and none at 6.62 Å", "energy_meV_per_magnetic_atom": -1.7}, {"order": "spins opposed in half of the Mo–Mo pairs at 3.38 Å, half at 4.32 Å and all at 6.62 Å", "energy_meV_per_magnetic_atom": -1.7}, {"order": "spins opposed in half of the Mo–Mo pairs at 3.38 Å, all at 4.32 Å and half at 6.62 Å", "energy_meV_per_magnetic_atom": -1.6}, {"order": "spins opposed in all of the Mo–Mo pairs at 3.38 Å, half at 4.32 Å and half at 6.62 Å", "energy_meV_per_magnetic_atom": -1.5}, {"order": "parallel spins", "energy_meV_per_magnetic_atom": 0}]}, "structure": {"cell": {"a": 7.058, "b": 11.204, "c": 5.105, "beta": 130.55}, "sites": [["Sm", "4e", 0, 0.1318, 0.25], ["Mo", "4e", 0, 0.5992, 0.25], ["O", "8f", 0.1423, 0.2952, 0.6426], ["O", "8f", 0.2378, 0.4661, 0.1985]], "relaxed_in": "r²SCAN+U (U = 2.7 eV on Mo)", "starting_structure": "a calculated one from the Alexandria database"}, "ground_state": {"method": "r²SCAN+U", "program": "our DFT code", "energy_above_hull_meV_per_atom": 0}, "notes_on_the_results": {"notes": ["By their coarse meshes of k-points, the list's energies can be several meV off.", "Spins are opposed in half of the Mo–Mo pairs at 3.38 Å and in none at 4.32 Å. The spins form (1 1 −1) layers 1.4 to 3.2 Å apart, two up and two down.", "This is the lowest state found from 11 collinear starts. The list's distances and energies, per Mo, are from rougher runs with fewer k-points, on the structure relaxed from parallel spins. With the full k-points, and relaxed only where that promised a gain, this state lies 2.5 meV per Mo below parallel spins. Relaxing this order promised next to no gain, so its structure is the one to which the parallel start relaxed. The list leaves out further states, from −1.1 up.", "The electrons with a U may settle in several states, and this is the lowest that a search found in this cell.", "A U works against bonds between atoms of Mo or W, and favours moments in their place. In our tests the U stretched the Mo–Mo pairs of four halides 0.6 to 0.7 Å beyond their measured lengths, which r²SCAN alone missed by 0.2 to 0.3. It stretched two other crystals' by 0.2, and left several as they were. In this crystal, atoms of Mo or W have moments, and their polyhedra share edges or faces. Not all such neighbours really bond. But if these do, their moments, their couplings and the gap may be false, and a form with shorter bonds may be more stable. An oxide may also seem much more stable than it is: of 36 with such moments, the U lowered the energy above the hull in 28, and by over 100 meV per atom in 11."]}}